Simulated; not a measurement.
{"formula": "Ge3Sb2O9", "space_group": "P6_3/m", "property": "point defect", "of": {"defect": "interstitial H"}, "method": {"name": "HSE06 supercell at one k-point, with the atoms held where r²SCAN+rVV10 left them after a search in PBEsol, and corrected for its size", "program": "VASP 6.6.1, with our DFT code for the band gap and the permittivities, and pydefect 0.10.1 for the correction", "known_error": "Hydrogen's levels were 0.09 eV from measured ones on average in eight semiconductors, though in wide gaps it came out deep where a shallow state is also seen."}, "notes": ["Charges from +1 to −1 were calculated, in a supercell of 84 atoms whose images lie 9.5 Å apart. There, at one mean-value k-point, away from Γ, VASP relaxed twelve defect structures with PBEsol, and then, with r²SCAN+rVV10, the best at each charge that the defect held. A relaxation stops, often at its first step in the second functional, once it is predicted to gain under 4 meV more in the first or 8 meV in the second, and that gain is counted. One that runs out of steps may have up to 50 meV left. The size correction (after Kumagai and Oba) uses a static permittivity of 6.8 to 9.0 by axis.", "Only its likeliest places were calculated, so a lower one may have been missed. Only the nearest neighbours are listed, so longer bonds may be left out.", "The remaining notes are on the crystal's structure and ground state.", "The gap in r²SCAN+rVV10 is typically 20 to 30% too narrow, by our tests."], "caution": "Some of these results are doubtful; see the notes after them.", "values": {"host_band_gap_eV": 4.47, "stable_charges": [1, -1], "transition_levels": [{"charges": "+1/-1", "above_valence_band_eV": 2.9, "below_conduction_band_eV": 1.57}]}, "structure": {"cell": {"a": 7.061, "c": 9.54}, "sites": [["Ge", "6h", 0.0815, 0.29, 0.25], ["Sb", "4f", "1/3", "2/3", 0.5184], ["O", "6h", 0.2649, 0.1917, 0.25], ["O", "12i", 0.0976, 0.433, 0.0985]], "relaxed_in": "r²SCAN+rVV10", "starting_structure": "a measured one from the Crystallography Open Database"}, "ground_state": {"method": "r²SCAN+rVV10", "program": "our DFT code", "energy_above_hull_meV_per_atom": 54, "magnetic_order": "none"}, "notes_on_the_results": {"notes": ["VASP then ran HSE06 on three of the defect's structures and on the perfect cell, with the atoms held. Those are the states that were stable in r²SCAN or might become so, and the hybrid hasn't tested any other charge. The valence-band top is the perfect cell's highest level, moved by r²SCAN's step from its k-point to the true top, and the gap of 4.5 eV is HSE06's by our DFT code. These values leave out spin–orbit coupling, which narrows the ground state's gap by 0.02 eV.", "As the Fermi level rises through the gap, the defect's charge goes from +1 to −1. (+1/−1) lies 2.90 eV above the valence-band top and 1.57 eV below the conduction-band bottom. It takes more than one electron at once (negative U), and there the charge 0 lies 0.94 eV higher.", "Counting from the valence-band top, the study from r²SCAN+rVV10's energies, in the same gap, has (+1/−1) at 2.72 eV.", "At a charge of +1, it has 1 O at 1.02 Å. At a charge of −1, it has 1 Ge at 1.57 Å, and one O atom has moved 1.2 Å away from it.", "HSE06 often makes so wide a gap too narrow, by a few tenths of an eV or, in the widest, by over 2 eV, so levels may lie further from one edge or both than is given, and one just inside the true gap may be missed."]}, "run_times": {"this_property": ["Our DFT code, r²SCAN single point (28 atoms, 48 k-points): 13 s on 4 vCPUs (AMD EPYC).", "Our DFT code, r²SCAN single point (28 atoms, 108 k-points): 10 s on 16 vCPUs (AMD EPYC).", "Our DFT code, r²SCAN single point with band energies, 3 runs (28 atoms, 48 k-points): from 8 s (bands at 14 k-points) to 14 s (bands at 39 k-points) on 16 vCPUs (AMD EPYC), summing to 31 s.", "Our DFT code, HSE06 single point with band energies (28 atoms, 18 k-points, bands at 1 k-point): 85 s on 16 vCPUs (Intel Xeon).", "Our DFT code, r²SCAN single point with band energies (28 atoms, 48 k-points, bands at 4 k-points): 11 s on 4 vCPUs (AMD EPYC).", "Our DFT code, r²SCAN DFPT Γ-point phonons, permittivity and Born charges with their ground state (28 atoms, 48 k-points, further k-points of its own for the field's response): 7 s on one H100 GPU.", "pydefect, finite-size charge corrections, 18 runs: 2 to 6 s each on 4 vCPUs, summing to 46 s.", "Its runs, timed or not, include those on the perfect crystal, and the semilocal search for the defect's structures."]}}